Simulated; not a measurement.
{"material": "amorphous Al₀.₆La₀.₄O₁.₅ on 4H-SiC", "family": "amorphous insulators on GaN and silicon carbide", "design": {"channel": "4H-SiC", "host": "Al", "guest": "La", "share": 0.4, "nitrogen": 0}, "what": "one periodic stack of amorphous Al₀.₆La₀.₄O₁.₅ and 4H-SiC(0001), with two interfaces", "formula": "Al24La16C120H24O72Si120", "method": "Quenched from the melt with the learned potential PET-MAD, and partly relaxed in r²SCAN with the channel's inner planes held. The barriers use this stack's line-up, HSE06 edges for the channel, and dielectric-dependent PBE0 edges for the vibrating glass. The channel is two mirrored halves, whose backs are capped with hydrogen and face each other across a gap.", "check_against_measurements": {"summary": "Barriers for holes were compared with 18 photoemission values from three groups, mostly of simple oxides on GaN. A change of insulator within one group's values was 0.63 eV off, against 1.03 eV for predicting no change, but among the metal oxides alone it was hardly better than predicting no change. Barriers for electrons failed the same check (1.6 eV off, no better than no change), and oxynitrides, the interface's own dipole and the other properties are unchecked.", "properties": {"barrier for holes": {"bar": "missed, with an error in a change of 0.63 eV, where 0.5 was allowed and predicting no change gives 1.03", "least_change_taken_as_resolved": "0.65 eV"}}, "failed": {"barrier for electrons": "an error in a change of 1.63 eV, against a bar of 0.50 and 1.60 for predicting no change"}}, "known_limit": "Against 12 measured cases on GaN and SiC, ten of this method's conduction edges were within about 0.8 eV, as often high as low. MgO's was about 3 eV too low, and that of an oxide of Al and Ti 1.5 eV too high. So a change in the barrier for electrons between insulators was no better than predicting none.", "caveats": ["By our own rule, a cell is partly crystallised if its cations' strongest Bragg peak is over half a perfect crystal's. Glassy ones have 0.15 to 0.4 of it, and some lie between.", "The hybrid's gaps of these glasses can miss those of real films by about 2 eV either way. Silica's is 9.9 eV against a measured 8.9 (Afanas'ev and Stesmans, 2000), and MgO's barriers on GaN are 2.3 eV for holes and 0.1 for electrons, against a measured 1.2 and 2.8 (Supardan and colleagues, 2019)."], "against_photoemission": "This very pair wasn't compared. In the check's Al₂O₃ on 4H-SiC, the insulator's conduction edge over the channel's valence edge is 0.82 eV below one group's measured value, and the barrier for holes is 0.71 eV above one group's measured value. This design may miss by another amount.", "quench_ps": 13.8, "partly_crystallised": false, "strongest_bragg_peak_of_the_cations": 0.222, "barriers_ev": {"electrons": 1.185, "holes": 2.0}, "r2scan_gap_at_one_k_point_ev": 2.837, "largest_force_left_ev_angstrom": 0.026, "structure_from_learned_potential": {"lattice_angstrom": [[9.228, 5.328, 0.0], [-9.228, 5.328, 0.0], [0.0, 0.0, 45.029]], "sites_fractional": [["Si", 0.0006, 0.4972, 0.6087], ["Si", 0.1688, 0.832, 0.6113], ["Si", 0.0073, 0.0065, 0.6105], ["Si", 0.1648, 0.3316, 0.6079], ["Si", 0.3358, 0.6678, 0.6106], ["Si", 0.3353, 0.1705, 0.607], ["Si", 0.5065, 0.503, 0.6068], ["Si", 0.6688, 0.8373, 0.6072], ["Si", 0.4932, 0.9956, 0.6091], ["Si", 0.6645, 0.3335, 0.6084], ["Si", 0.8374, 0.6699, 0.6077], ["Si", 0.8302, 0.1646, 0.607], ["C", 0.1676, 0.6655, 0.5959], ["C", 0.3305, 0.9997, 0.5952], ["C", 0.1691, 0.1698, 0.5939], ["C", 0.3348, 0.5004, 0.5964], ["C", 0.499, 0.8333, 0.5947], ["C", 0.5016, 0.3352, 0.5934], ["C", 0.6703, 0.6697, 0.5935], ["C", 0.8377, 0.0021, 0.5948], ["C", 0.6623, 0.1644, 0.5952], ["C", 0.8347, 0.5001, 0.5954], ["C", 0.0047, 0.8367, 0.5962], ["C", 0.9996, 0.3324, 0.5941], ["Si", 0.1669, 0.6667, 0.5533], ["Si", 0.3323, 0.9994, 0.5529], ["Si", 0.1667, 0.167, 0.5523], ["Si", 0.3333, 0.5003, 0.553], ["Si", 0.4993, 0.8332, 0.5528], ["Si", 0.5003, 0.3336, 0.5519], ["Si", 0.6675, 0.6673, 0.552], ["Si", 0.8345, 0.0003, 0.5527], ["Si", 0.6653, 0.1658, 0.5528], ["Si", 0.8337, 0.5, 0.5528], ["Si", 0.0013, 0.8344, 0.5533], ["Si", 0.0001, 0.3333, 0.5522], ["C", 0.1667, 0.5, 0.5388], ["C", 0.3333, 0.8333, 0.5388], ["C", 0.1667, 1.0, 0.5388], ["C", 0.3333, 0.3333, 0.5388], ["C", 0.5, 0.6667, 0.5388], ["C", 0.5, 0.1667, 0.5388], ["C", 0.6667, 0.5, 0.5388], ["C", 0.8333, 0.8333, 0.5388], ["C", 0.6667, 1.0, 0.5388], ["C", 0.8333, 0.3333, 0.5388], ["C", 0.0, 0.6667, 0.5388], ["C", 0.0, 0.1667, 0.5388], ["Si", 0.1667, 0.5, 0.4968], ["Si", 0.3333, 0.8333, 0.4968], ["Si", 0.1667, 1.0, 0.4968], ["Si", 0.3333, 0.3333, 0.4968], ["Si", 0.5, 0.6667, 0.4968], ["Si", 0.5, 0.1667, 0.4968], ["Si", 0.6667, 0.5, 0.4968], ["Si", 0.8333, 0.8333, 0.4968], ["Si", 0.6667, 1.0, 0.4968], ["Si", 0.8333, 0.3333, 0.4968], ["Si", 0.0, 0.6667, 0.4968], ["Si", 0.0, 0.1667, 0.4968], ["C", 0.1667, 0.6667, 0.4828], ["C", 0.3333, 0.0, 0.4828], ["C", 0.1667, 0.1667, 0.4828], ["C", 0.3333, 0.5, 0.4828], ["C", 0.5, 0.8333, 0.4828], ["C", 0.5, 0.3333, 0.4828], ["C", 0.6667, 0.6667, 0.4828], ["C", 0.8333, 0.0, 0.4828], ["C", 0.6667, 0.1667, 0.4828], ["C", 0.8333, 0.5, 0.4828], ["C", 0.0, 0.8333, 0.4828], ["C", 0.0, 0.3333, 0.4828], ["Si", 0.1667, 0.6667, 0.4408], ["Si", 0.3333, 0.0, 0.4408], ["Si", 0.1667, 0.1667, 0.4408], ["Si", 0.3333, 0.5, 0.4408], ["Si", 0.5, 0.8333, 0.4408], ["Si", 0.5, 0.3333, 0.4408], ["Si", 0.6667, 0.6667, 0.4408], ["Si", 0.8333, 0.0, 0.4408], ["Si", 0.6667, 0.1667, 0.4408], ["Si", 0.8333, 0.5, 0.4408], ["Si", 0.0, 0.8333, 0.4408], ["Si", 0.0, 0.3333, 0.4408], ["C", 1.0, 0.5, 0.427], ["C", 0.1667, 0.8333, 0.427], ["C", 0.0, 0.0, 0.427], ["C", 0.1667, 0.3333, 0.427], ["C", 0.3333, 0.6667, 0.427], ["C", 0.3333, 0.1667, 0.427], ["C", 0.5, 0.5, 0.427], ["C", 0.6667, 0.8333, 0.427], ["C", 0.5, 1.0, 0.427], ["C", 0.6667, 0.3333, 0.427], ["C", 0.8333, 0.6667, 0.427], ["C", 0.8333, 0.1667, 0.427], ["Si", 1.0, 0.5, 0.3849], ["Si", 0.1667, 0.8333, 0.3849], ["Si", 0.0, 0.0, 0.3849], ["Si", 0.1667, 0.3333, 0.3849], ["Si", 0.3333, 0.6667, 0.3849], ["Si", 0.3333, 0.1667, 0.3849], ["Si", 0.5, 0.5, 0.3849], ["Si", 0.6667, 0.8333, 0.3849], ["Si", 0.5, 1.0, 0.3849], ["Si", 0.6667, 0.3333, 0.3849], ["Si", 0.8333, 0.6667, 0.3849], ["Si", 0.8333, 0.1667, 0.3849], ["C", 0.1667, 0.6667, 0.3709], ["C", 0.3333, 0.0, 0.3709], ["C", 0.1667, 0.1667, 0.3709], ["C", 0.3333, 0.5, 0.3709], ["C", 0.5, 0.8333, 0.3709], ["C", 0.5, 0.3333, 0.3709], ["C", 0.6667, 0.6667, 0.3709], ["C", 0.8333, 0.0, 0.3709], ["C", 0.6667, 0.1667, 0.3709], ["C", 0.8333, 0.5, 0.3709], ["C", 0.0, 0.8333, 0.3709], ["C", 0.0, 0.3333, 0.3709], ["H", 0.1667, 0.6667, 0.3472], ["H", 0.3333, 0.0, 0.3472], ["H", 0.1667, 0.1667, 0.3472], ["H", 0.3333, 0.5, 0.3472], ["H", 0.5, 0.8333, 0.3472], ["H", 0.5, 0.3333, 0.3472], ["H", 0.6667, 0.6667, 0.3472], ["H", 0.8333, 0.0, 0.3472], ["H", 0.6667, 0.1667, 0.3472], ["H", 0.8333, 0.5, 0.3472], ["H", 0.0, 0.8333, 0.3472], ["H", 0.0, 0.3333, 0.3472], ["Si", 0.007, 0.5051, 0.999], ["Si", 0.1684, 0.8421, 0.0002], ["Si", 0.9978, 0.0035, 0.0008], ["Si", 0.1682, 0.3371, 0.0002], ["Si", 0.3331, 0.6684, 0.0005], ["Si", 0.3337, 0.1742, 0.0003], ["Si", 0.4985, 0.5, 0.0015], ["Si", 0.6648, 0.8333, 0.0006], ["Si", 0.4964, 0.9983, 0.9984], ["Si", 0.6659, 0.3334, 0.9996], ["Si", 0.8308, 0.6684, 0.0022], ["Si", 0.8326, 0.172, 0.998], ["C", 0.1688, 0.6727, 0.0137], ["C", 0.3353, 0.0063, 0.0134], ["C", 0.1659, 0.17, 0.0142], ["C", 0.3334, 0.5027, 0.0144], ["C", 0.4987, 0.8347, 0.0136], ["C", 0.5017, 0.3363, 0.0144], ["C", 0.6643, 0.6672, 0.0152], ["C", 0.8303, 0.0034, 0.0132], ["C", 0.664, 0.1655, 0.0129], ["C", 0.8361, 0.5014, 0.0129], ["C", 0.999, 0.836, 0.0143], ["C", 0.0006, 0.3359, 0.0132], ["Si", 0.1669, 0.6676, 0.0558], ["Si", 0.3341, 0.0013, 0.0557], ["Si", 0.1665, 0.1674, 0.056], ["Si", 0.3332, 0.5005, 0.0563], ["Si", 0.4997, 0.8338, 0.0559], ["Si", 0.5005, 0.3336, 0.0562], ["Si", 0.6661, 0.6667, 0.0566], ["Si", 0.8326, 0.001, 0.0556], ["Si", 0.6659, 0.1659, 0.0553], ["Si", 0.8341, 0.4998, 0.0556], ["Si", 0.0, 0.8338, 0.0562], ["Si", 0.9998, 0.3335, 0.0555], ["C", 0.1667, 0.5, 0.0698], ["C", 0.3333, 0.8333, 0.0698], ["C", 0.1667, 1.0, 0.0698], ["C", 0.3333, 0.3333, 0.0698], ["C", 0.5, 0.6667, 0.0698], ["C", 0.5, 0.1667, 0.0698], ["C", 0.6667, 0.5, 0.0698], ["C", 0.8333, 0.8333, 0.0698], ["C", 0.6667, 1.0, 0.0698], ["C", 0.8333, 0.3333, 0.0698], ["C", 0.0, 0.6667, 0.0698], ["C", 0.0, 0.1667, 0.0698], ["Si", 0.1667, 0.5, 0.1118], ["Si", 0.3333, 0.8333, 0.1118], ["Si", 0.1667, 1.0, 0.1118], ["Si", 0.3333, 0.3333, 0.1118], ["Si", 0.5, 0.6667, 0.1118], ["Si", 0.5, 0.1667, 0.1118], ["Si", 0.6667, 0.5, 0.1118], ["Si", 0.8333, 0.8333, 0.1118], ["Si", 0.6667, 1.0, 0.1118], ["Si", 0.8333, 0.3333, 0.1118], ["Si", 0.0, 0.6667, 0.1118], ["Si", 0.0, 0.1667, 0.1118], ["C", 0.1667, 0.6667, 0.1258], ["C", 0.3333, 0.0, 0.1258], ["C", 0.1667, 0.1667, 0.1258], ["C", 0.3333, 0.5, 0.1258], ["C", 0.5, 0.8333, 0.1258], ["C", 0.5, 0.3333, 0.1258], ["C", 0.6667, 0.6667, 0.1258], ["C", 0.8333, 0.0, 0.1258], ["C", 0.6667, 0.1667, 0.1258], ["C", 0.8333, 0.5, 0.1258], ["C", 0.0, 0.8333, 0.1258], ["C", 0.0, 0.3333, 0.1258], ["Si", 0.1667, 0.6667, 0.1678], ["Si", 0.3333, 0.0, 0.1678], ["Si", 0.1667, 0.1667, 0.1678], ["Si", 0.3333, 0.5, 0.1678], ["Si", 0.5, 0.8333, 0.1678], ["Si", 0.5, 0.3333, 0.1678], ["Si", 0.6667, 0.6667, 0.1678], ["Si", 0.8333, 0.0, 0.1678], ["Si", 0.6667, 0.1667, 0.1678], ["Si", 0.8333, 0.5, 0.1678], ["Si", 0.0, 0.8333, 0.1678], ["Si", 0.0, 0.3333, 0.1678], ["C", 1.0, 0.5, 0.1816], ["C", 0.1667, 0.8333, 0.1816], ["C", 0.0, 0.0, 0.1816], ["C", 0.1667, 0.3333, 0.1816], ["C", 0.3333, 0.6667, 0.1816], ["C", 0.3333, 0.1667, 0.1816], ["C", 0.5, 0.5, 0.1816], ["C", 0.6667, 0.8333, 0.1816], ["C", 0.5, 1.0, 0.1816], ["C", 0.6667, 0.3333, 0.1816], ["C", 0.8333, 0.6667, 0.1816], ["C", 0.8333, 0.1667, 0.1816], ["Si", 1.0, 0.5, 0.2237], ["Si", 0.1667, 0.8333, 0.2237], ["Si", 0.0, 0.0, 0.2237], ["Si", 0.1667, 0.3333, 0.2237], ["Si", 0.3333, 0.6667, 0.2237], ["Si", 0.3333, 0.1667, 0.2237], ["Si", 0.5, 0.5, 0.2237], ["Si", 0.6667, 0.8333, 0.2237], ["Si", 0.5, 1.0, 0.2237], ["Si", 0.6667, 0.3333, 0.2237], ["Si", 0.8333, 0.6667, 0.2237], ["Si", 0.8333, 0.1667, 0.2237], ["C", 0.1667, 0.6667, 0.2377], ["C", 0.3333, 0.0, 0.2377], ["C", 0.1667, 0.1667, 0.2377], ["C", 0.3333, 0.5, 0.2377], ["C", 0.5, 0.8333, 0.2377], ["C", 0.5, 0.3333, 0.2377], ["C", 0.6667, 0.6667, 0.2377], ["C", 0.8333, 0.0, 0.2377], ["C", 0.6667, 0.1667, 0.2377], ["C", 0.8333, 0.5, 0.2377], ["C", 0.0, 0.8333, 0.2377], ["C", 0.0, 0.3333, 0.2377], ["H", 0.1667, 0.6667, 0.2614], ["H", 0.3333, 0.0, 0.2614], ["H", 0.1667, 0.1667, 0.2614], ["H", 0.3333, 0.5, 0.2614], ["H", 0.5, 0.8333, 0.2614], ["H", 0.5, 0.3333, 0.2614], ["H", 0.6667, 0.6667, 0.2614], ["H", 0.8333, 0.0, 0.2614], ["H", 0.6667, 0.1667, 0.2614], ["H", 0.8333, 0.5, 0.2614], ["H", 0.0, 0.8333, 0.2614], ["H", 0.0, 0.3333, 0.2614], ["O", 0.1987, 0.6951, 0.6989], ["Al", 0.2474, 0.0568, 0.8465], ["O", 0.2834, 0.7878, 0.9146], ["O", 0.5893, 0.8263, 0.7584], ["O", 0.6494, 0.8083, 0.9645], ["La", 0.8558, 0.6571, 0.8292], ["O", 0.6897, 0.1003, 0.7305], ["O", 0.1721, 0.8594, 0.9641], ["O", 0.6716, 0.8304, 0.643], ["La", 0.1777, 0.3542, 0.8711], ["O", 0.894, 0.0463, 0.9043], ["O", 0.9027, 0.0119, 0.7324], ["La", 0.6409, 0.142, 0.6806], ["O", 0.6611, 0.1266, 0.8075], ["Al", 0.5202, 0.3896, 0.8354], ["O", 0.2712, 0.691, 0.7884], ["O", 0.1198, 0.0996, 0.8606], ["Al", 0.2188, 0.7636, 0.877], ["Al", 0.6544, 0.6597, 0.949], ["O", 0.3504, 0.3621, 0.6841], ["O", 0.9412, 0.2724, 0.7631], ["O", 0.5356, 0.5138, 0.6437], ["Al", 0.495, 0.3429, 0.6652], ["O", 0.9891, 0.5767, 0.8029], ["Al", 0.0475, 0.985, 0.7237], ["O", 0.9058, 0.3468, 0.8586], ["O", 0.3787, 0.919, 0.7471], ["Al", 0.6469, 0.4487, 0.903], ["O", 0.6465, 0.673, 0.6944], ["La", 0.7395, 0.7256, 0.7418], ["O", 0.9916, 0.0056, 0.9653], ["O", 0.0455, 0.923, 0.9109], ["Al", 0.8811, 0.1646, 0.7305], ["O", 0.4896, 0.5356, 0.7414], ["Al", 0.7105, 0.0066, 0.9006], ["O", 0.5433, 0.2784, 0.6969], ["O", 0.1888, 0.358, 0.9637], ["La", 0.5552, 0.6925, 0.8711], ["O", 0.1702, 0.9508, 0.8147], ["O", 0.4769, 0.3171, 0.9147], ["O", 0.1783, 0.8181, 0.6477], ["Al", 0.192, 0.1856, 0.6654], ["O", 0.4836, 0.87, 0.696], ["Al", 0.1899, 0.4985, 0.9405], ["O", 0.1508, 0.0004, 0.7566], ["La", 0.75, 0.9582, 0.8095], ["O", 0.8326, 0.8278, 0.8584], ["La", 0.4116, 0.5726, 0.7884], ["La", 0.9964, 0.6981, 0.9329], ["Al", 0.3496, 0.3535, 0.9377], ["O", 0.0212, 0.6575, 0.8796], ["O", 0.5004, 0.5009, 0.9642], ["O", 0.1435, 0.3167, 0.6457], ["La", 0.4159, 0.0191, 0.7919], ["O", 0.0334, 0.5156, 0.9626], ["O", 0.6789, 0.9866, 0.8617], ["Al", 0.3285, 0.8136, 0.6689], ["O", 0.8114, 0.6678, 0.9657], ["O", 0.6817, 0.624, 0.9125], ["Al", 0.6842, 0.6885, 0.6576], ["O", 0.33, 0.6627, 0.9628], ["O", 0.8327, 0.1902, 0.9617], ["O", 0.3355, 0.1974, 0.9644], ["O", 0.5661, 0.8403, 0.9129], ["O", 0.6657, 0.3261, 0.9635], ["Al", 0.0819, 0.2836, 0.786], ["Al", 0.5344, 0.9208, 0.7341], ["O", 0.6713, 0.1433, 0.9103], ["La", 0.9628, 0.6234, 0.6848], ["O", 0.3339, 0.4952, 0.9162], ["O", 0.3428, 0.1955, 0.6437], ["O", 0.832, 0.6739, 0.6446], ["O", 0.9732, 0.8026, 0.7154], ["O", 0.2882, 0.9513, 0.8703], ["Al", 0.9676, 0.9612, 0.8792], ["O", 0.8842, 0.818, 0.789], ["Al", 0.9858, 0.3132, 0.6608], ["O", 0.1954, 0.2081, 0.9178], ["Al", 0.0567, 0.9784, 0.7901], ["O", 0.0764, 0.4528, 0.9087], ["O", 0.8306, 0.1742, 0.6434], ["Al", 0.0317, 0.068, 0.9304], ["O", 0.6436, 0.4741, 0.8058], ["La", 0.1285, 0.7304, 0.7517], ["O", 0.478, 0.9735, 0.9614], ["O", 0.5179, 0.2254, 0.7672], ["Al", 0.9516, 0.4686, 0.8869], ["Al", 0.4322, 0.8163, 0.9387], ["O", 0.4698, 0.9784, 0.6454], ["O", 0.1419, 0.4144, 0.815], ["Al", 0.148, 0.5828, 0.8167], ["La", 0.3963, 0.587, 0.6986], ["O", 0.1715, 0.1105, 0.7004], ["O", 0.8041, 0.4287, 0.9128], ["O", 0.9953, 0.4733, 0.6456], ["O", 0.6581, 0.4456, 0.8638], ["La", 0.7654, 0.3561, 0.7713], ["O", 0.4242, 0.1977, 0.8363], ["O", 0.012, 0.1084, 0.8009], ["O", 0.2429, 0.6535, 0.8515], ["O", 0.8909, 0.5381, 0.7363], ["La", 0.3323, 0.0558, 0.9243], ["La", 0.3721, 0.2656, 0.7353], ["O", 0.9383, 0.2749, 0.6976], ["O", 0.0394, 0.0356, 0.6457], ["O", 0.5872, 0.7314, 0.8216], ["O", 0.2408, 0.3381, 0.7664], ["La", 0.6629, 0.1983, 0.8557], ["Al", 0.7559, 0.2712, 0.9392], ["O", 0.4058, 0.4555, 0.846], ["O", 0.6441, 0.3311, 0.6444], ["O", 0.3404, 0.6738, 0.6472]]}, "structure_after_r2scan": {"lattice_angstrom": [[9.228, 5.328, 0.0], [-9.228, 5.328, 0.0], [0.0, 0.0, 45.029]], "sites_fractional": [["Si", 0.0007, 0.4945, 0.6089], ["Si", 0.1685, 0.8299, 0.6112], ["Si", 0.0065, 0.0035, 0.6103], ["Si", 0.1644, 0.3289, 0.6078], ["Si", 0.3357, 0.6661, 0.6102], ["Si", 0.3347, 0.168, 0.6068], ["Si", 0.5053, 0.5006, 0.6069], ["Si", 0.6683, 0.8349, 0.6075], ["Si", 0.4936, 0.9941, 0.6091], ["Si", 0.6642, 0.3316, 0.6085], ["Si", 0.8375, 0.6674, 0.6077], ["Si", 0.8297, 0.1626, 0.6071], ["C", 0.1672, 0.6635, 0.5958], ["C", 0.3307, 0.9981, 0.5951], ["C", 0.1686, 0.1674, 0.5937], ["C", 0.3341, 0.4983, 0.5963], ["C", 0.4995, 0.8318, 0.5946], ["C", 0.5011, 0.3334, 0.5934], ["C", 0.6698, 0.6674, 0.5936], ["C", 0.8367, 0.9999, 0.5948], ["C", 0.6625, 0.1631, 0.5951], ["C", 0.8349, 0.4981, 0.5954], ["C", 0.004, 0.8343, 0.596], ["C", 0.9994, 0.3302, 0.594], ["Si", 0.1667, 0.6663, 0.5534], ["Si", 0.3323, 0.9991, 0.553], ["Si", 0.1666, 0.1666, 0.5523], ["Si", 0.3332, 0.4997, 0.5531], ["Si", 0.4996, 0.8331, 0.5528], ["Si", 0.5002, 0.3333, 0.5521], ["Si", 0.6674, 0.6669, 0.5522], ["Si", 0.8343, 0.9999, 0.5528], ["Si", 0.6652, 0.1655, 0.5529], ["Si", 0.8338, 0.4996, 0.553], ["Si", 0.0013, 0.8339, 0.5534], ["Si", 0.0001, 0.3329, 0.5524], ["C", 0.1667, 0.5, 0.5388], ["C", 0.3333, 0.8333, 0.5388], ["C", 0.1667, 1.0, 0.5388], ["C", 0.3333, 0.3333, 0.5388], ["C", 0.5, 0.6667, 0.5388], ["C", 0.5, 0.1667, 0.5388], ["C", 0.6667, 0.5, 0.5388], ["C", 0.8333, 0.8333, 0.5388], ["C", 0.6667, 1.0, 0.5388], ["C", 0.8333, 0.3333, 0.5388], ["C", 0.0, 0.6667, 0.5388], ["C", 0.0, 0.1667, 0.5388], ["Si", 0.1667, 0.5, 0.4968], ["Si", 0.3333, 0.8333, 0.4968], ["Si", 0.1667, 1.0, 0.4968], ["Si", 0.3333, 0.3333, 0.4968], ["Si", 0.5, 0.6667, 0.4968], ["Si", 0.5, 0.1667, 0.4968], ["Si", 0.6667, 0.5, 0.4968], ["Si", 0.8333, 0.8333, 0.4968], ["Si", 0.6667, 1.0, 0.4968], ["Si", 0.8333, 0.3333, 0.4968], ["Si", 0.0, 0.6667, 0.4968], ["Si", 0.0, 0.1667, 0.4968], ["C", 0.1667, 0.6667, 0.4828], ["C", 0.3333, 0.0, 0.4828], ["C", 0.1667, 0.1667, 0.4828], ["C", 0.3333, 0.5, 0.4828], ["C", 0.5, 0.8333, 0.4828], ["C", 0.5, 0.3333, 0.4828], ["C", 0.6667, 0.6667, 0.4828], ["C", 0.8333, 0.0, 0.4828], ["C", 0.6667, 0.1667, 0.4828], ["C", 0.8333, 0.5, 0.4828], ["C", 0.0, 0.8333, 0.4828], ["C", 0.0, 0.3333, 0.4828], ["Si", 0.1667, 0.6667, 0.4408], ["Si", 0.3333, 0.0, 0.4408], ["Si", 0.1667, 0.1667, 0.4408], ["Si", 0.3333, 0.5, 0.4408], ["Si", 0.5, 0.8333, 0.4408], ["Si", 0.5, 0.3333, 0.4408], ["Si", 0.6667, 0.6667, 0.4408], ["Si", 0.8333, 0.0, 0.4408], ["Si", 0.6667, 0.1667, 0.4408], ["Si", 0.8333, 0.5, 0.4408], ["Si", 0.0, 0.8333, 0.4408], ["Si", 0.0, 0.3333, 0.4408], ["C", 1.0, 0.5, 0.427], ["C", 0.1667, 0.8333, 0.427], ["C", 0.0, 0.0, 0.427], ["C", 0.1667, 0.3333, 0.427], ["C", 0.3333, 0.6667, 0.427], ["C", 0.3333, 0.1667, 0.427], ["C", 0.5, 0.5, 0.427], ["C", 0.6667, 0.8333, 0.427], ["C", 0.5, 1.0, 0.427], ["C", 0.6667, 0.3333, 0.427], ["C", 0.8333, 0.6667, 0.427], ["C", 0.8333, 0.1667, 0.427], ["Si", 1.0, 0.5, 0.3849], ["Si", 0.1667, 0.8333, 0.3849], ["Si", 0.0, 0.0, 0.3849], ["Si", 0.1667, 0.3333, 0.3849], ["Si", 0.3333, 0.6667, 0.3849], ["Si", 0.3333, 0.1667, 0.3849], ["Si", 0.5, 0.5, 0.3849], ["Si", 0.6667, 0.8333, 0.3849], ["Si", 0.5, 1.0, 0.3849], ["Si", 0.6667, 0.3333, 0.3849], ["Si", 0.8333, 0.6667, 0.3849], ["Si", 0.8333, 0.1667, 0.3849], ["C", 0.1667, 0.6667, 0.3709], ["C", 0.3333, 0.0, 0.3709], ["C", 0.1667, 0.1667, 0.3709], ["C", 0.3333, 0.5, 0.3709], ["C", 0.5, 0.8333, 0.3709], ["C", 0.5, 0.3333, 0.3709], ["C", 0.6667, 0.6667, 0.3709], ["C", 0.8333, 0.0, 0.3709], ["C", 0.6667, 0.1667, 0.3709], ["C", 0.8333, 0.5, 0.3709], ["C", 0.0, 0.8333, 0.3709], ["C", 0.0, 0.3333, 0.3709], ["H", 0.1667, 0.6667, 0.3472], ["H", 0.3333, 0.0, 0.3472], ["H", 0.1667, 0.1667, 0.3472], ["H", 0.3333, 0.5, 0.3472], ["H", 0.5, 0.8333, 0.3472], ["H", 0.5, 0.3333, 0.3472], ["H", 0.6667, 0.6667, 0.3472], ["H", 0.8333, 0.0, 0.3472], ["H", 0.6667, 0.1667, 0.3472], ["H", 0.8333, 0.5, 0.3472], ["H", 0.0, 0.8333, 0.3472], ["H", 0.0, 0.3333, 0.3472], ["Si", 0.0058, 0.5027, 0.999], ["Si", 0.1672, 0.8396, 1.0], ["Si", 0.9967, 0.0014, 0.0007], ["Si", 0.167, 0.3348, 0.0003], ["Si", 0.3318, 0.6657, 0.0005], ["Si", 0.3322, 0.1719, 0.0004], ["Si", 0.4972, 0.4977, 0.0015], ["Si", 0.6639, 0.8313, 0.0005], ["Si", 0.4951, 0.9957, 0.9984], ["Si", 0.6641, 0.3303, 0.9995], ["Si", 0.8292, 0.6661, 0.002], ["Si", 0.8317, 0.1699, 0.9981], ["C", 0.1679, 0.6708, 0.0137], ["C", 0.3342, 0.0042, 0.0133], ["C", 0.1646, 0.1678, 0.0143], ["C", 0.3324, 0.5006, 0.0145], ["C", 0.4978, 0.8325, 0.0136], ["C", 0.5007, 0.3343, 0.0144], ["C", 0.6633, 0.6653, 0.0152], ["C", 0.8296, 0.0015, 0.0132], ["C", 0.6629, 0.1631, 0.013], ["C", 0.8346, 0.4993, 0.0128], ["C", 0.9979, 0.8339, 0.0141], ["C", 0.9997, 0.3339, 0.0133], ["Si", 0.1668, 0.6674, 0.0557], ["Si", 0.334, 0.001, 0.0555], ["Si", 0.1661, 0.1669, 0.056], ["Si", 0.3331, 0.5001, 0.0562], ["Si", 0.4995, 0.8334, 0.0557], ["Si", 0.5003, 0.3333, 0.0561], ["Si", 0.6658, 0.6662, 0.0565], ["Si", 0.8323, 0.0006, 0.0555], ["Si", 0.6656, 0.1653, 0.0552], ["Si", 0.8339, 0.4994, 0.0554], ["Si", 0.9998, 0.8334, 0.056], ["Si", 0.9997, 0.3331, 0.0555], ["C", 0.1667, 0.5, 0.0698], ["C", 0.3333, 0.8333, 0.0698], ["C", 0.1667, 1.0, 0.0698], ["C", 0.3333, 0.3333, 0.0698], ["C", 0.5, 0.6667, 0.0698], ["C", 0.5, 0.1667, 0.0698], ["C", 0.6667, 0.5, 0.0698], ["C", 0.8333, 0.8333, 0.0698], ["C", 0.6667, 1.0, 0.0698], ["C", 0.8333, 0.3333, 0.0698], ["C", 0.0, 0.6667, 0.0698], ["C", 0.0, 0.1667, 0.0698], ["Si", 0.1667, 0.5, 0.1118], ["Si", 0.3333, 0.8333, 0.1118], ["Si", 0.1667, 1.0, 0.1118], ["Si", 0.3333, 0.3333, 0.1118], ["Si", 0.5, 0.6667, 0.1118], ["Si", 0.5, 0.1667, 0.1118], ["Si", 0.6667, 0.5, 0.1118], ["Si", 0.8333, 0.8333, 0.1118], ["Si", 0.6667, 1.0, 0.1118], ["Si", 0.8333, 0.3333, 0.1118], ["Si", 0.0, 0.6667, 0.1118], ["Si", 0.0, 0.1667, 0.1118], ["C", 0.1667, 0.6667, 0.1258], ["C", 0.3333, 0.0, 0.1258], ["C", 0.1667, 0.1667, 0.1258], ["C", 0.3333, 0.5, 0.1258], ["C", 0.5, 0.8333, 0.1258], ["C", 0.5, 0.3333, 0.1258], ["C", 0.6667, 0.6667, 0.1258], ["C", 0.8333, 0.0, 0.1258], ["C", 0.6667, 0.1667, 0.1258], ["C", 0.8333, 0.5, 0.1258], ["C", 0.0, 0.8333, 0.1258], ["C", 0.0, 0.3333, 0.1258], ["Si", 0.1667, 0.6667, 0.1678], ["Si", 0.3333, 0.0, 0.1678], ["Si", 0.1667, 0.1667, 0.1678], ["Si", 0.3333, 0.5, 0.1678], ["Si", 0.5, 0.8333, 0.1678], ["Si", 0.5, 0.3333, 0.1678], ["Si", 0.6667, 0.6667, 0.1678], ["Si", 0.8333, 0.0, 0.1678], ["Si", 0.6667, 0.1667, 0.1678], ["Si", 0.8333, 0.5, 0.1678], ["Si", 0.0, 0.8333, 0.1678], ["Si", 0.0, 0.3333, 0.1678], ["C", 1.0, 0.5, 0.1816], ["C", 0.1667, 0.8333, 0.1816], ["C", 0.0, 0.0, 0.1816], ["C", 0.1667, 0.3333, 0.1816], ["C", 0.3333, 0.6667, 0.1816], ["C", 0.3333, 0.1667, 0.1816], ["C", 0.5, 0.5, 0.1816], ["C", 0.6667, 0.8333, 0.1816], ["C", 0.5, 1.0, 0.1816], ["C", 0.6667, 0.3333, 0.1816], ["C", 0.8333, 0.6667, 0.1816], ["C", 0.8333, 0.1667, 0.1816], ["Si", 1.0, 0.5, 0.2237], ["Si", 0.1667, 0.8333, 0.2237], ["Si", 0.0, 0.0, 0.2237], ["Si", 0.1667, 0.3333, 0.2237], ["Si", 0.3333, 0.6667, 0.2237], ["Si", 0.3333, 0.1667, 0.2237], ["Si", 0.5, 0.5, 0.2237], ["Si", 0.6667, 0.8333, 0.2237], ["Si", 0.5, 1.0, 0.2237], ["Si", 0.6667, 0.3333, 0.2237], ["Si", 0.8333, 0.6667, 0.2237], ["Si", 0.8333, 0.1667, 0.2237], ["C", 0.1667, 0.6667, 0.2377], ["C", 0.3333, 0.0, 0.2377], ["C", 0.1667, 0.1667, 0.2377], ["C", 0.3333, 0.5, 0.2377], ["C", 0.5, 0.8333, 0.2377], ["C", 0.5, 0.3333, 0.2377], ["C", 0.6667, 0.6667, 0.2377], ["C", 0.8333, 0.0, 0.2377], ["C", 0.6667, 0.1667, 0.2377], ["C", 0.8333, 0.5, 0.2377], ["C", 0.0, 0.8333, 0.2377], ["C", 0.0, 0.3333, 0.2377], ["H", 0.1667, 0.6667, 0.2614], ["H", 0.3333, 0.0, 0.2614], ["H", 0.1667, 0.1667, 0.2614], ["H", 0.3333, 0.5, 0.2614], ["H", 0.5, 0.8333, 0.2614], ["H", 0.5, 0.3333, 0.2614], ["H", 0.6667, 0.6667, 0.2614], ["H", 0.8333, 0.0, 0.2614], ["H", 0.6667, 0.1667, 0.2614], ["H", 0.8333, 0.5, 0.2614], ["H", 0.0, 0.8333, 0.2614], ["H", 0.0, 0.3333, 0.2614], ["O", 0.2011, 0.6873, 0.6981], ["Al", 0.243, 0.0458, 0.8468], ["O", 0.2787, 0.7771, 0.9147], ["O", 0.5981, 0.8244, 0.7586], ["O", 0.6478, 0.8049, 0.9645], ["La", 0.8478, 0.6433, 0.8292], ["O", 0.6915, 0.0946, 0.7307], ["O", 0.1695, 0.8548, 0.9639], ["O", 0.671, 0.8257, 0.6432], ["La", 0.1752, 0.3436, 0.8722], ["O", 0.8897, 0.0386, 0.9037], ["O", 0.9028, 0.0019, 0.7322], ["La", 0.6404, 0.137, 0.6809], ["O", 0.6522, 0.1167, 0.807], ["Al", 0.5146, 0.3804, 0.8362], ["O", 0.2581, 0.6609, 0.7874], ["O", 0.1168, 0.0903, 0.8606], ["Al", 0.2154, 0.7546, 0.8771], ["Al", 0.6516, 0.6561, 0.949], ["O", 0.3464, 0.3548, 0.6839], ["O", 0.9439, 0.2599, 0.7633], ["O", 0.534, 0.5101, 0.6438], ["Al", 0.4933, 0.3375, 0.6649], ["O", 0.9819, 0.5619, 0.8028], ["Al", 0.0485, 0.9757, 0.724], ["O", 0.8938, 0.3442, 0.8577], ["O", 0.3776, 0.9015, 0.7482], ["Al", 0.6423, 0.4418, 0.9034], ["O", 0.6488, 0.6647, 0.6942], ["La", 0.7366, 0.7163, 0.742], ["O", 0.9894, 0.003, 0.9652], ["O", 0.0414, 0.9163, 0.911], ["Al", 0.882, 0.1549, 0.7305], ["O", 0.4769, 0.5286, 0.7407], ["Al", 0.7061, 0.9991, 0.9006], ["O", 0.5409, 0.2722, 0.6963], ["O", 0.1872, 0.3549, 0.9638], ["La", 0.5526, 0.6863, 0.871], ["O", 0.1668, 0.9391, 0.8149], ["O", 0.4713, 0.3105, 0.9147], ["O", 0.1788, 0.816, 0.6475], ["Al", 0.1893, 0.178, 0.6653], ["O", 0.4854, 0.8683, 0.696], ["Al", 0.1859, 0.4937, 0.9404], ["O", 0.1527, 0.9929, 0.7569], ["La", 0.742, 0.9487, 0.8087], ["O", 0.8295, 0.8171, 0.8582], ["La", 0.4055, 0.5562, 0.7894], ["La", 0.9931, 0.6914, 0.9329], ["Al", 0.3452, 0.3482, 0.9381], ["O", 0.0176, 0.6499, 0.8798], ["O", 0.4983, 0.4976, 0.9642], ["O", 0.142, 0.3108, 0.6455], ["La", 0.4112, 0.0246, 0.7902], ["O", 0.032, 0.5127, 0.9626], ["O", 0.6737, 0.9767, 0.8617], ["Al", 0.3294, 0.8106, 0.6685], ["O", 0.8085, 0.6638, 0.9655], ["O", 0.6776, 0.6175, 0.9126], ["Al", 0.6855, 0.6846, 0.6575], ["O", 0.3278, 0.6581, 0.963], ["O", 0.8317, 0.1874, 0.9619], ["O", 0.3329, 0.1943, 0.9645], ["O", 0.562, 0.833, 0.9129], ["O", 0.6612, 0.3191, 0.9635], ["Al", 0.0785, 0.266, 0.7877], ["Al", 0.5368, 0.9142, 0.7345], ["O", 0.6678, 0.1363, 0.9103], ["La", 0.9669, 0.6202, 0.6848], ["O", 0.3293, 0.4892, 0.9163], ["O", 0.3411, 0.1919, 0.6434], ["O", 0.8326, 0.6698, 0.6446], ["O", 0.9733, 0.7929, 0.7163], ["O", 0.2863, 0.9433, 0.8709], ["Al", 0.9633, 0.9519, 0.8789], ["O", 0.8851, 0.8001, 0.7875], ["Al", 0.9853, 0.3077, 0.6609], ["O", 0.1905, 0.2025, 0.9179], ["Al", 0.0527, 0.9642, 0.7901], ["O", 0.0682, 0.4409, 0.9088], ["O", 0.8295, 0.1713, 0.6435], ["Al", 0.0264, 0.0612, 0.9301], ["O", 0.6359, 0.4622, 0.8062], ["La", 0.1235, 0.7172, 0.7532], ["O", 0.4753, 0.9687, 0.9614], ["O", 0.5228, 0.2252, 0.7643], ["Al", 0.9453, 0.4605, 0.8869], ["Al", 0.4291, 0.8103, 0.9389], ["O", 0.4704, 0.9761, 0.6453], ["O", 0.1302, 0.3942, 0.8169], ["Al", 0.1382, 0.5637, 0.8172], ["La", 0.3969, 0.5848, 0.6969], ["O", 0.1697, 0.1012, 0.7001], ["O", 0.7996, 0.4224, 0.9132], ["O", 0.9956, 0.4686, 0.6457], ["O", 0.6522, 0.4374, 0.8643], ["La", 0.7696, 0.3473, 0.7712], ["O", 0.4188, 0.1885, 0.8365], ["O", 0.001, 0.0881, 0.8015], ["O", 0.237, 0.6433, 0.8512], ["O", 0.894, 0.5253, 0.7354], ["La", 0.3278, 0.05, 0.9249], ["La", 0.3691, 0.2632, 0.7345], ["O", 0.94, 0.2661, 0.6976], ["O", 0.0378, 0.0296, 0.6455], ["O", 0.5855, 0.7214, 0.8214], ["O", 0.2423, 0.3156, 0.7707], ["La", 0.6544, 0.1869, 0.8557], ["Al", 0.7523, 0.2649, 0.9393], ["O", 0.4011, 0.4478, 0.8465], ["O", 0.6434, 0.328, 0.6445], ["O", 0.3411, 0.672, 0.6467]]}, "definitions": "The barrier for holes is the channel's valence edge less the insulator's, and that for electrons is the insulator's conduction edge less the channel's. By our own rule, the glass's valence edge passes over one filled level for every 20 anions, which in oxides usually puts it 0.2 to 0.7 eV under the highest, and with nitrogen can put it further. Its conduction edge passes over up to as many empty levels that are spread over fewer than ten atoms.", "run_times": ["r²SCAN and HSE06 on the channel's crystal (8 atoms): 8 s on 16 vCPUs (Intel Xeon).", "melt, quench and vibrations of the glass with PET-MAD, 6 runs (105 atoms): 1,071 to 1,302 s each on 4 vCPUs (Intel Xeon).", "r²SCAN relaxation of the glass in the DFT code, 6 runs (105 atoms): 210 to 512 s each on 16 vCPUs (AMD EPYC, Intel Xeon).", "levels of the glass in the DFT code, once with HSE06 and twice with dielectric-dependent PBE0, 6 runs (105 atoms): 208 to 375 s each on 16 vCPUs (AMD EPYC).", "melt and quench of the insulator on the channel with PET-MAD, 10 runs (280 atoms): 1,265 to 1,733 s each on 16 vCPUs (AMD EPYC).", "r²SCAN relaxation of the stack in the DFT code, 10 runs (376 atoms): 306 to 637 s each on 16 vCPUs (Intel Xeon)."]}